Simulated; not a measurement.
{"formula": "FeNi12Sn3", "space_group": "P4/mmm", "property": "electric field gradients and quadrupole couplings", "method": {"name": "r²SCAN", "program": "our DFT code", "known_error": "In our tests on 74 crystals, none a known magnet or with a U, 83 quadrupole couplings lay typically 10% from the measured ones, but small ones can be far off, and in four salts with nearly degenerate d orbitals Fe's Mössbauer splittings were mostly 1.6 to 3 times too large."}, "notes": ["The gradients are for atoms at rest. Vzz is the tensor's principal value of largest size. A coupling is the size of eQVzz/h, for the isotope's tabulated quadrupole moment Q (Stone, IAEA, INDC(NDS)-0833, 2021). A site's number counts its element's sites in the structure's order.", "Spin–orbit coupling is left out, which can move the gradients at and beside Sn. In our tests it moved some heavy elements' by next to nothing, and Bi's in Bi₂Se₃ by over half.", "The gradients are those of the magnetic state, whose order, uneven filling of the orbitals or slight distortion can give a site a gradient or an asymmetry that the structure's symmetry forbids. Where it makes a site's atoms differ, the largest is given. An NQR line leaves out the hyperfine field of that order, which would split it.", "The remaining notes are on the crystal's structure and ground state.", "r²SCAN puts the magnetic metals Cr, Fe and Co too low in energy beside many of their compounds, so one that has been made can seem unstable, most of all where that element is among its competing phases.", "r²SCAN can give a metal moments that are too large, or that the real one lacks, and can choose the wrong order."], "caution": "Some of these results are doubtful; see the notes after them.", "values": {"sites": {"Fe": {"Vzz_1e21_V_per_m2": 0.75, "asymmetry": 0.0}, "Ni1": {"Vzz_1e21_V_per_m2": 0.5, "asymmetry": 0.0, "Vzz_axis": "along c", "isotope": "61Ni", "quadrupole_coupling_size_MHz": 1.97, "highest_NQR_line_MHz": 0.984}, "Ni2": {"Vzz_1e21_V_per_m2": -4.03, "asymmetry": 0.0, "Vzz_axis": "along c", "isotope": "61Ni", "quadrupole_coupling_size_MHz": 15.8, "highest_NQR_line_MHz": 7.89}, "Ni3": {"Vzz_1e21_V_per_m2": -3.53, "asymmetry": 0.0, "Vzz_axis": "along c", "isotope": "61Ni", "quadrupole_coupling_size_MHz": 13.8, "highest_NQR_line_MHz": 6.92}, "Ni4": {"Vzz_1e21_V_per_m2": -1.08, "asymmetry": 0.85, "Vzz_axis": "at right angles to c", "isotope": "61Ni", "quadrupole_coupling_size_MHz": 4.24, "highest_NQR_line_MHz": 2.36}, "Ni5": {"Vzz_1e21_V_per_m2": -4.17, "asymmetry": 0.02, "Vzz_axis": "at right angles to c", "isotope": "61Ni", "quadrupole_coupling_size_MHz": 16.3, "highest_NQR_line_MHz": 8.17}, "Sn1": {"Vzz_1e21_V_per_m2": 0.17, "asymmetry": 0.0}, "Sn2": {"Vzz_1e21_V_per_m2": 1.36, "asymmetry": 0.0}}}, "structure": {"cell": {"a": 3.659, "c": 14.51}, "sites": [["Fe", "1a", 0, 0, 0], ["Ni", "1c", 0.5, 0.5, 0], ["Ni", "1d", 0.5, 0.5, 0.5], ["Ni", "2h", 0.5, 0.5, 0.2442], ["Ni", "4i", 0, 0.5, 0.1133], ["Ni", "4i", 0, 0.5, 0.3717], ["Sn", "1b", 0, 0, 0.5], ["Sn", "2g", 0, 0, 0.2435]], "relaxed_in": "r²SCAN", "starting_structure": "a calculated one from the Alexandria database"}, "ground_state": {"method": "r²SCAN", "program": "our DFT code", "energy_above_hull_meV_per_atom": 17, "magnetic_order": "ferromagnetic", "kind_of_order_is_decided_in_this_method": false}, "notes_on_the_results": {"notes": ["At Ni1, a coarser mesh of k-points changes the gradient by 6%.", "By Löwdin's projections, Ni2's d orbitals hold 8.93 electrons, and dxy + dx²−y² − (dxz + dyz)/2 − dz² is −0.02, with z along the axis of Vzz; Ni3's d orbitals hold 8.94 electrons, and dxy + dx²−y² − (dxz + dyz)/2 − dz² is −0.02, with z along the axis of Vzz; Ni5's d orbitals hold 8.93 electrons, and dxy + dx²−y² − (dxz + dyz)/2 − dz² is −0.02, with z along the axis of Vzz. These counts move charge from anions to cations, so they compare only between sites with like neighbours, and to about 0.03 electron. A positive imbalance makes Vzz more positive, but uneven p orbitals, which aren't counted, often outweigh it.", "The gradient at Ni1, Ni2, Ni3, Ni4 and Ni5 is less sure than the known error says. In our repeats of gradients over 0.3 × 10²¹ V/m² that passed our other checks, our DFT code's and VASP's sizes differed by over a quarter at 17 of 48 sites of Ni and 12 of 44 of Ir, against 4% of all others.", "At Fe, Sn1 and Sn2, a coarser mesh of k-points may change the gradient by up to a quarter, or by 0.04 × 10²¹ V/m² where it is small.", "Where the asymmetry is near 1, Vzz's sign and axis say little.", "The remaining notes are on the crystal's structure and ground state.", "The magnetic order is undecided, since the lowest states are too close to rank with confidence."]}, "run_times": {"this_property": ["Our DFT code, r²SCAN single point with electric field gradients, 2 runs (16 atoms, spin-polarised): 81 s (484 k-points) and 3.3 min (972 k-points) on 16 vCPUs (Intel Xeon).", "Our DFT code, r²SCAN single point (16 atoms, 1,296 k-points, spin-polarised): 4.4 min on 16 vCPUs (Intel Xeon).", "Together these used 2.4 vCPU-hours."]}}